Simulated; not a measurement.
{"formula": "Cu2CdGeSe4", "space_group": "Pmn2_1", "property": "point defect", "of": {"defect": "F on Se's site", "site": ["Se", "4b", 0.2336, 0.8463, 0.8627]}, "method": {"name": "HSE06 supercell at one k-point, with the atoms held where r²SCAN left them after a search in PBEsol, and corrected for its size", "program": "VASP 6.6.1, with our DFT code for the band gap and the permittivities, our DFT code for the step to the valence-band top, and pydefect 0.10.1 for the correction", "known_error": "Twenty donors' levels were 0.13 eV from measured ones on average, but the eight deeper than 0.1 eV were 0.3 off and the worst 1.2. Any check of this hybrid's levels against measurement, here or in the notes, used r²SCAN's step from the supercell's highest filled level to the valence-band top. None was repeated with the hybrid's own step, which is used here. That step is calculated in our DFT code, and is taken to be the same in VASP."}, "notes": ["Charges from +1 to −1 were calculated, in a supercell of 48 atoms whose images lie 9.6 Å apart. There, at one mean-value k-point, away from Γ, VASP relaxed 14 defect structures with PBEsol, and then, with r²SCAN, the best at each charge that the defect held. A relaxation stops, often at its first step in the second functional, once it is predicted to gain under 4 meV more in the first or 8 meV in the second, and that gain is counted. One that runs out of steps may have up to 50 meV left. The size correction (after Kumagai and Oba) uses a static permittivity of 12.0 to 12.6 by axis, from our DFT code's perturbation theory with r²SCAN. That functional gives this crystal a direct gap of only 0.21 eV, so the permittivity is a rough one, from a coarse k-mesh that avoids the points of high symmetry. Of three sites it is on the one that is lowest at a charge of +1, by 0.06 and 0.19 eV in PBEsol. Its other charges were started only there, and on another site its levels may differ.", "Only the nearest neighbours are listed, so longer bonds may be left out.", "The remaining notes are on the crystal's structure and ground state.", "r²SCAN puts Cu's and Ag's filled d levels too high, so such a compound's gap is typically 0.6 to 1.1 eV too narrow, and can close."], "caution": "Some of these results are doubtful; see the notes after them.", "values": {"host_band_gap_eV": 0.94, "stable_charges": [1, -1], "further_charges_may_be_stable": true, "transition_levels": [{"charges": "+1/-1", "above_valence_band_eV": 0.87, "below_conduction_band_eV": 0.07}]}, "structure": {"cell": {"a": 8.102, "b": 6.891, "c": 6.62}, "sites": [["Cu", "4b", 0.2486, 0.1723, 0], ["Cd", "2a", 0, 0.3446, 0.4961], ["Ge", "2a", 0, 0.6745, 0.995], ["Se", "2a", 0, 0.3389, 0.8984], ["Se", "2a", 0, 0.7048, 0.3575], ["Se", "4b", 0.2336, 0.8463, 0.8627]], "relaxed_in": "r²SCAN", "starting_structure": "a calculated one from the Open Quantum Materials Database"}, "ground_state": {"method": "r²SCAN", "program": "our DFT code", "energy_above_hull_meV_per_atom": 6, "magnetic_order": "none"}, "notes_on_the_results": {"notes": ["VASP then ran HSE06 on three of the defect's structures and on the perfect cell, with the atoms held. Those are the states that were stable in r²SCAN or might become so, and the hybrid hasn't tested any other charge. The valence-band top is the perfect cell's highest level, moved by HSE06's own step from its k-point to the true top, and the gap of 0.9 eV is HSE06's by our DFT code. The step from the perfect cell's highest filled level to the valence-band top is 0.26 eV, by two HSE06 runs in our DFT code on r²SCAN's structures: the perfect supercell at its one k-point, and the crystal's own cell on a k-mesh. Having only one k-point shifts that level, usually downwards through the exact exchange, and counting the step from it cancels that error.", "As the Fermi level rises through the gap, the defect's charge goes from +1 to −1. (+1/−1) lies 0.87 eV above the valence-band top and 0.07 eV below the conduction-band bottom. It takes more than one electron at once, but there the charge 0 lies 0.06 eV higher by a hydrogen-like estimate, so near that a negative U isn't shown.", "Counting from the valence-band top, the study from r²SCAN's energies, in the same gap, has (+1/−1) at 0.76 eV.", "At a charge of +1, it has 1 Ge at 1.79 Å, where Se had 1 Ge at 2.40 Å, 2 Cu at 2.42 Å and 1 Cd at 2.68 Å (of which 2 Cu are now 3.47 to 3.51 Å away and 1 Cd is now 3.23 Å away), and lies 0.8 Å off the site. At a charge of −1, it has 1 Cu at 2.14 Å and 1 Cd at 2.20 Å, where Se had 1 Ge at 2.40 Å, 2 Cu at 2.42 Å and 1 Cd at 2.68 Å (of which 1 Cu is now 2.66 Å away and 1 Ge is now 2.85 Å away), and lies 0.9 Å off the site.", "The level (+1/−1) lies so near the conduction-band bottom that the charge −1 may not be stable.", "Another form of this crystal is 3 meV per atom lower, so this one may be unstable to a distortion that this supercell can't hold."]}, "run_times": {"this_property": ["Our DFT code, r²SCAN single point (16 atoms, 36 k-points): 26 s on 4 vCPUs (AMD EPYC).", "Our DFT code, HSE06 single point, 2 runs (16 atoms, 54 k-points): 4.3 to 4.7 min each on 16 vCPUs (AMD EPYC).", "Our DFT code, HSE06 single point with band energies (16 atoms, 54 k-points, bands at 4 k-points): 7.3 min on 16 vCPUs (AMD EPYC).", "Our DFT code, r²SCAN single point with band energies (16 atoms, 54 k-points, bands at 4 k-points): 33 s on 4 vCPUs (AMD EPYC).", "Our DFT code, r²SCAN DFPT permittivity and Born charges with their ground state (16 atoms, 36 k-points): 11 min on 16 vCPUs (AMD EPYC).", "Our DFT code, r²SCAN DFPT Γ-point phonons with their ground state (16 atoms, 36 k-points): 98 min on 16 vCPUs (AMD EPYC).", "pydefect, finite-size charge corrections, 14 runs: 2 to 3 s each on 4 vCPUs, summing to 29 s.", "Our DFT code, HSE06 single point of the perfect supercell for the step to the valence-band top (48 atoms, 1 k-point): 19 s on 16 vCPUs (Intel Xeon).", "Our DFT code, HSE06 single point with band edges for the step to the valence-band top (16 atoms, 48 k-points): 67 s on 16 vCPUs (Intel Xeon).", "Its runs, timed or not, include those on the perfect crystal, and the semilocal search for the defect's structures."]}}